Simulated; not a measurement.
{"formula": "InCl", "space_group": "Cmcm", "property": "infrared spectrum", "method": {"name": "r²SCAN+rVV10, from the harmonic vibrations at Γ and the Born charges, with the response to a field in r²SCAN", "program": "dft", "known_error": "In our tests of r²SCAN on 200 measured infrared and Raman lines of 41 crystals, half of the frequencies were within 1.6% and nine in ten within 7%, soft ones worst, but no intensity was compared with a measurement."}, "notes": ["By symmetry, the optical modes are 2Ag + 2B1g + 2B3g, seen in Raman spectra alone; and B1u + B2u + B3u, seen in infrared spectra alone.", "The lines are at their harmonic, transverse frequencies. Stability away from Γ wasn't calculated. Intensities are areas, averaged over directions and for a mole of the formula as it's written. A relative one has the largest as 100, and is null where symmetry forbids the line. Brackets give the direction of the field that is absorbed. Only the main shares of the kinetic energy are given.", "The remaining notes are on the crystal's structure and ground state.", "The gap of a halide in r²SCAN+rVV10 is typically 25 to 35% too narrow, by our tests."], "caution": "Some of these results are doubtful; see the notes after them.", "structure": {"cell": {"a": 4.187, "b": 12.122, "c": 4.434}, "sites": [["In", "4c", 0, 0.1075, 0.25], ["Cl", "4c", 0, 0.3395, 0.25]], "relaxed_in": "r²SCAN+rVV10", "starting_structure": "a calculated one from the Materials Project"}, "values": {"infrared_active_lines": 3, "strongest_line_cm-1": 105, "its_intensity_km_per_mol": 231, "total_intensity_km_per_mol": 581, "highest_polar_longitudinal_frequency_cm-1": 205, "lines": [{"frequency_cm-1": 24, "symmetry": "B1g", "relative_intensity": null, "raman_active": true, "kinetic_energy": "In 100%"}, {"frequency_cm-1": 36, "symmetry": "B1u (∥ c)", "relative_intensity": 90, "raman_active": false, "kinetic_energy": "Cl 76%, In 24%"}, {"frequency_cm-1": 50, "symmetry": "B3g", "relative_intensity": null, "raman_active": true, "kinetic_energy": "In 100%"}, {"frequency_cm-1": 69, "symmetry": "B3u (∥ a)", "relative_intensity": 62, "raman_active": false, "kinetic_energy": "Cl 76%, In 24%"}, {"frequency_cm-1": 93, "symmetry": "Ag", "relative_intensity": null, "raman_active": true, "kinetic_energy": "In 91%"}, {"frequency_cm-1": 105, "symmetry": "B2u (∥ b)", "relative_intensity": 100, "raman_active": false, "kinetic_energy": "Cl 76%, In 24%"}, {"frequency_cm-1": 107, "symmetry": "B1g", "relative_intensity": null, "raman_active": true, "kinetic_energy": "Cl 100%"}, {"frequency_cm-1": 108, "symmetry": "B3g", "relative_intensity": null, "raman_active": true, "kinetic_energy": "Cl 100%"}, {"frequency_cm-1": 140, "symmetry": "Ag", "relative_intensity": null, "raman_active": true, "kinetic_energy": "Cl 91%"}]}, "ground_state": {"method": "r²SCAN+rVV10", "program": "dft", "energy_above_hull_meV_per_atom": 7, "magnetic_order": "none"}, "notes_on_the_results": {"notes": ["The second strongest line, at 36 cm⁻¹, is 90% as strong as the strongest, so a small error could make them change places.", "The Born charges, as means over directions and each element's atoms, are 2.31 for In and −2.31 for Cl.", "The polar mode at 36 cm⁻¹ is so soft that a small error in the forces would move it far."]}, "run_times": {"this_property": ["r²SCAN+rVV10 finite-difference Γ-point phonons with their ground state, 2 runs (4 atoms): 7 s (200 k-points) and 43 s (768 k-points) on 16 vCPUs.", "r²SCAN DFPT permittivity and Born charges with their ground state (4 atoms, 200 k-points, further k-points of its own for the field's response): 27 s on 4 vCPUs (AMD EPYC).", "Together these used 15 vCPU-minutes."]}}